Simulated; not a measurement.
{"formula": "Cu2ZnSiTe3S", "space_group": "Cm", "property": "lattice thermal conductivity", "of": {"temperature_K": 600}, "method": {"name": "the phonons' Boltzmann equation with three-phonon, four-phonon and isotope scattering, and wave-like tunnelling between branches, on forces from r²SCAN", "program": "The DFT code, phono3py 4.13 and FourPhonon 1.3, with our own scripts for the force constants", "known_error": "In our test of r²SCAN near 300 K on 7 crystals with such strongly damped phonons, it was typically a factor of 1.4 from the measured value, and mostly too low."}, "notes": ["Te and S are ordered here on sites with like surroundings, over which a real sample may mix them at random. The conductivity is the ordered model's. Scattering by disorder is left out, so the disordered alloy's may be several times lower, above all where it mixes unlike masses.", "The conductivity is a mean over directions, for the perfect lattice as it is at 0 K, whether or not that survives to this temperature.", "The force constants were fitted to the forces in 178 randomly displaced supercells, with Born charges found by perturbation theory with r²SCAN.", "The strongest bonds set the cubic forces' share, which says little of a loosely held atom.", "The carriers' medians are weighted by the heat that each mode carries, and that of the free path needn't be the product of the other two. These medians follow whichever modes still carry the heat, so more scattering can raise them.", "Branches are counted from the lowest at each wavevector.", "The phonons' mesh has 1,458 wavevectors, and a listed mode's share of the heat is that of all its equivalent wavevectors together. The modes nearest Γ also stand for the longer waves that the mesh misses, so their shares, and those of the lowest frequencies, depend on the mesh. The four-phonon rates are sampled at random, so the lifetime and share of a mode that is scattered mostly that way can be far off.", "Tunnelling between branches is in the conductivity, and is left out of the shares of the heat and of the medians.", "An element's sites are numbered in the order in which the structure lists them.", "Wavevectors q are in the reciprocal axes of the conventional cell.", "The values leave out spin–orbit coupling.", "The remaining notes are on the crystal's structure and ground state.", "r²SCAN puts Cu's and Ag's filled d levels too high, so such a compound's gap is typically 0.6 to 1.1 eV too narrow, and can close."], "caution": "Some of these results are doubtful; see the notes after them.", "structure": {"cell": {"a": 8.15, "b": 8.236, "c": 7.008, "beta": 124.71}, "sites": [["Cu", "4b", 0, 0.2234, 0], ["Zn", "2a", 0.4683, 0, 0.4627], ["Si", "2a", 0.0046, 0, 0.4626], ["Te", "2a", 0.6222, 0, 0.2084], ["Te", "4b", 0.12, 0.2422, 0.7334], ["S", "2a", 0.1074, 0, 0.2331]], "relaxed_in": "r²SCAN", "starting_structure": "a calculated one from the Open Quantum Materials Database"}, "values": {"conductivity_W_per_m_K": 2.7, "conductivity_by_axis_W_per_m_K": {"a": 2.7, "b": 2.9, "c": 2.7}, "principal_conductivities_W_per_m_K": [2.5, 2.8, 2.9], "isotopically_pure_conductivity_W_per_m_K": 2.8, "conductivity_in_100_nm_grains_W_per_m_K": 1.7, "conductivity_by_axis_within_one_100_nm_grain_W_per_m_K": {"a": 1.8, "b": 1.8, "c": 1.6}, "frequency_below_which_heat_is_carried_in_100_nm_grains_cm-1": {"50%": 44, "90%": 79}, "percent_of_heat_by_the_lowest_three_branches_in_100_nm_grains": 81, "lattice_thermal_diffusivity_mm2_per_s": 1.6, "isochoric_heat_capacity_MJ_per_m3_K": 1.68, "heat_carriers": {"median_free_path_nm": 54, "median_speed_km_per_s": 2.2, "median_lifetime_ps": 20, "percent_of_heat_capacity_that_carries_half_the_heat": 0.55}, "frequency_below_which_heat_is_carried_cm-1": {"50%": 35, "90%": 64}, "percent_of_heat_by_frequency_cm-1": {"0 to 10": 2, "10 to 20": 18, "20 to 30": 22, "30 to 40": 19, "40 to 50": 20, "50 to 60": 8, "60 to 70": 3, "70 to 80": 2, "80 to 90": 2, "over 90": 4}, "percent_of_heat_by_branch": {"1": 35, "2": 28, "3": 25, "4": 2, "5": 2, "6": 2, "7 to 24": 6}, "modes_that_carry_the_most_heat": [{"branch": 3, "at": "q = (0, 1/9, 0)", "equivalent_wavevectors": 2, "frequency_cm-1": 20, "speed_km_per_s": 4.4, "lifetime_ps": 85, "percent_of_heat": 2.9}, {"branch": 3, "at": "q = (1/9, 1/9, 0)", "equivalent_wavevectors": 4, "frequency_cm-1": 30, "speed_km_per_s": 4.1, "lifetime_ps": 41, "percent_of_heat": 2.4}, {"branch": 3, "at": "q = (0, 1/9, 1/9)", "equivalent_wavevectors": 4, "frequency_cm-1": 35, "speed_km_per_s": 4.3, "lifetime_ps": 35, "percent_of_heat": 2.3}, {"branch": 3, "at": "q = (1/9, 1/9, −1/9)", "equivalent_wavevectors": 4, "frequency_cm-1": 31, "speed_km_per_s": 4.2, "lifetime_ps": 37, "percent_of_heat": 2.2}, {"branch": 1, "at": "q = (1/9, 1/9, −1/9)", "equivalent_wavevectors": 4, "frequency_cm-1": 15, "speed_km_per_s": 2.5, "lifetime_ps": 100, "percent_of_heat": 2.2}, {"branch": 1, "at": "q = (1/9, 0, 0)", "equivalent_wavevectors": 2, "frequency_cm-1": 11, "speed_km_per_s": 2.1, "lifetime_ps": 220, "percent_of_heat": 2.0}, {"branch": 3, "at": "q = (0, 0, 1/9)", "equivalent_wavevectors": 2, "frequency_cm-1": 26, "speed_km_per_s": 3.9, "lifetime_ps": 58, "percent_of_heat": 1.9}, {"branch": 1, "at": "q = (0, 1/9, 0)", "equivalent_wavevectors": 2, "frequency_cm-1": 8, "speed_km_per_s": 1.8, "lifetime_ps": 350, "percent_of_heat": 1.9}], "heat_capacity_weighted_anharmonic_linewidth_percent_of_frequency": 5.0, "that_linewidth_without_four_phonon_scattering_percent": 2.1, "cubic_forces_at_classical_thermal_displacements_percent_of_harmonic": 30, "four_phonon_percent_of_heat_carrying_phonons_scattering": 21, "tunnelling_percent_of_conductivity": 4}, "ground_state": {"method": "r²SCAN", "program": "dft", "energy_above_hull_meV_per_atom": 48, "magnetic_order": "none"}, "notes_on_the_results": {"notes": ["The direction of the lowest principal value lies 13° from the normal to a and b.", "The conductivity would be 28% higher without four-phonon scattering, and unchanged in the relaxation-time approximation.", "Our own correction for the longest sound waves, which phono3py's mesh samples poorly, gives 13% of the conductivity.", "The grains' walls are taken to scatter every phonon. The conductivity in grains includes 0.12 W/(m K) of tunnelling, which was calculated again with the walls' scattering added to the modes' widths. The values by axis within one grain include tunnelling.", "Tunnelling isn't calculated again for the mean values without four-phonon scattering and with one isotope of each element, but is held at 0.12 W/(m K).", "By the fitted force constants, the lowest optical mode at Γ is 61 cm⁻¹, moving the atoms mostly along a, with 44% of its kinetic energy on Te (25% on Te1 and 19% on Te2), 30% on Zn and 20% on Cu; and the lowest mode of the waves that double the cell, at q = (1, 0, 1/2), is 40 cm⁻¹, moving the atoms mostly along a, with 60% of its kinetic energy on Te (60% on Te2) and 40% on Cu. A mode can be low because its atoms are heavy, so these shares needn't show which atom is held most loosely.", "At 600 K its phonons are strongly damped. Heat then also shifts their frequencies, which is left out, and can change the value by a third or more.", "A separate calculation of its harmonic spectrum, by frozen waves, found no imaginary mode at its own wavevectors."]}, "run_times": {"this_property": ["Drawing of randomly displaced supercells: 1 s on 4 vCPUs (Intel Xeon).", "r²SCAN single point, 98 runs: from 8 s (32 atoms, 12 k-points) to 22 s (40 atoms, 16 k-points) on 16 vCPUs (AMD EPYC), summing to 22 min.", "r²SCAN single point, 84 runs: from 19 s (24 atoms, 9 k-points) to 43 s (40 atoms, 6 k-points) on 4 vCPUs (AMD EPYC), summing to 40 min.", "r²SCAN DFPT permittivity and Born charges with their ground state (8 atoms, 200 k-points, further k-points of its own for the field's response): 98 s on 16 vCPUs (AMD EPYC).", "phono3py and FourPhonon, phonon Boltzmann transport with three-phonon scattering and randomly sampled four-phonon processes, after a fit of force constants to given forces (8 atoms, 1,458 three-phonon q-points): 6.2 min on 16 vCPUs (AMD EPYC).", "Together these used 11 vCPU-hours."]}}